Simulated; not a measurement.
{"formula": "Sr3LaMn4O10", "space_group": "Pm", "property": "relaxed structure and formation energy", "method": {"name": "r²SCAN+U (U = 1.7 eV on Mn)", "program": "dft", "known_error": "On oxides and halides with a U in our tests, it missed measured formation enthalpies by 0.03 eV per atom and volumes by 1% on average. Its competing phases and elements may have used any of our builds. Put on one zero, their energies agreed within 0.13 meV per atom in nine of ten, but about one magnetic run in fifty ended in another state."}, "notes": ["A learned potential took the relaxation's first steps, and DFT finished it. No distortion of lower symmetry was looked for, except any that an order of spins or orbitals brings, so the crystal may be unstable against one.", "The hull is built from a list of measured and predicted phases of these elements, in the same method. Most of those were relaxed by a learned potential and then loosely by DFT, which in a few left the potential's cell as it was.", "The energies of the metals with a U, and of O₂, F₂ and Cl₂, each have a shift that is fitted to measured formation enthalpies.", "The states at the Fermi level are averaged over about 0.1 eV.", "A label such as Sr1 counts that element's sites, in the structure's order.", "The formation energy is relative to fcc Sr (ferromagnetic in r²SCAN, unlike the real metal; the moments lower that metal by about 8 meV per Sr atom), double hcp La, Mn's fitted energy and O₂'s fitted energy.", "Our list of phases has no other structure of this formula, so none was compared.", "The relaxed crystal is itself among the listed phases, one from the Materials Project.", "r²SCAN+U can choose the wrong magnetic order, or give one to a crystal that really has none."], "caution": "Some of these results are doubtful; see the notes after them.", "structure": {"cell": {"a": 5.517, "b": 3.931, "c": 10.678, "beta": 89.93}, "sites": [["Sr", "1a", 0, 0, 0], ["Sr", "1a", 0.0866, 0, 0.51], ["Sr", "1a", 0.4999, 0, 0.7754], ["La", "1a", 0.5981, 0, 0.2765], ["Mn", "1b", 0.0231, 0.5, 0.7608], ["Mn", "1b", 0.068, 0.5, 0.2582], ["Mn", "1b", 0.5211, 0.5, 0.0204], ["Mn", "1b", 0.5632, 0.5, 0.5213], ["O", "1a", 0.0781, 0, 0.2477], ["O", "1a", 0.4992, 0, 0.0446], ["O", "1a", 0.5779, 0, 0.5262], ["O", "1a", 0.9988, 0, 0.7453], ["O", "1b", 0.2468, 0.5, 0.9153], ["O", "1b", 0.2913, 0.5, 0.6386], ["O", "1b", 0.3643, 0.5, 0.352], ["O", "1b", 0.7468, 0.5, 0.8682], ["O", "1b", 0.7822, 0.5, 0.1466], ["O", "1b", 0.8455, 0.5, 0.414]], "relaxed_in": "r²SCAN+U (U = 1.7 eV on Mn)", "before_relaxation": {"source": "a calculated one from the Materials Project", "space_group": "Pm", "cell": {"a": 5.624, "b": 3.975, "c": 10.849, "beta": 90.12}, "sites": [["Sr", "1a", 0, 0, 0], ["Sr", "1a", 0.0763, 0, 0.5102], ["Sr", "1a", 0.4993, 0, 0.7716], ["La", "1a", 0.5885, 0, 0.2736], ["Mn", "1b", 0.0226, 0.5, 0.7617], ["Mn", "1b", 0.0576, 0.5, 0.2596], ["Mn", "1b", 0.52, 0.5, 0.0185], ["Mn", "1b", 0.5533, 0.5, 0.5168], ["O", "1a", 0.0741, 0, 0.244], ["O", "1a", 0.4912, 0, 0.0477], ["O", "1a", 0.5737, 0, 0.5256], ["O", "1a", 0.9923, 0, 0.7431], ["O", "1b", 0.2404, 0.5, 0.9162], ["O", "1b", 0.2855, 0.5, 0.6369], ["O", "1b", 0.3624, 0.5, 0.3476], ["O", "1b", 0.7408, 0.5, 0.867], ["O", "1b", 0.77, 0.5, 0.149], ["O", "1b", 0.8415, 0.5, 0.4145]]}}, "values": {"formation_energy_eV_per_atom": -2.707, "energy_above_hull_meV_per_atom": 1, "band_gap_eV": 0.0, "states_at_fermi_level_per_eV_per_atom": 0.08, "unenhanced_sommerfeld_coefficient_mJ_per_K2_per_mol_of_atoms": 0.18, "density_g_per_cm3": 5.6, "volume_Å3_per_atom": 12.87, "magnetic_order": "ferrimagnetic", "kind_of_order_is_decided_in_this_method": false, "net_moment_μB_per_formula_unit": 0.2, "dimensions_of_bonding": 3, "is_polar": true, "nearest_neighbours_Å": {"Mn–O": 1.88, "La–O": 2.48, "Sr–O": 2.56}, "neighbours": {"Sr1, Sr2 and Sr3": "10 O at 2.56 to 3.01 Å", "La": "10 O at 2.48 to 2.89 Å", "Mn1, Mn2, Mn3 and Mn4": "5 O at 1.88 to 2.12 Å [MnO₅ square pyramid]", "O1, O9 and O10": "2 Mn at 1.93 to 2.07 Å (163 to 174° apart), 2 La at 2.61 to 2.89 Å and 2 Sr at 2.59 to 2.80 Å", "O2 and O3": "2 Mn at 1.97 to 1.99 Å (163 to 174° apart), 1 La at 2.54 to 2.67 Å and 3 Sr at 2.70 to 2.87 Å", "O4, O5, O6 and O8": "2 Mn at 1.88 to 2.06 Å (163 to 178° apart) and 4 Sr at 2.56 to 2.84 Å", "O7": "2 Mn at 1.92 and 2.12 Å (153° apart), 2 La at 2.48 Å and 2 Sr at 3.01 Å"}, "shortest_distances_of_other_pairs_Å": {"Sr–Mn": 3.23, "La–Mn": 3.26, "Mn–Mn": 3.56, "Sr–Sr": 3.64, "Sr–La": 3.67, "La–La": 3.93}, "lowest_mixture_of_other_formulas": [{"formula": "Sr4Mn2O7", "space_group": "P2_1/c", "share_of_atoms": 0.361, "formation_energy_eV_per_atom": -2.769, "structure_is_by_analogy": true}, {"formula": "LaMnO3", "space_group": "Pnma", "share_of_atoms": 0.278, "formation_energy_eV_per_atom": -3.01, "structure_is_from": "the Materials Project"}, {"formula": "Sr2Mn2O5", "space_group": "Pbam", "share_of_atoms": 0.25, "formation_energy_eV_per_atom": -2.611, "structure_is_from": "the Materials Project"}, {"formula": "MnO", "space_group": "Fm-3m", "share_of_atoms": 0.111, "formation_energy_eV_per_atom": -1.97, "structure_is_from": "the Materials Project"}], "energy_above_that_mixture_meV_per_atom": 1}, "notes_on_the_results": {"notes": ["Another order lies about as low in the rougher runs, and the net moment is small, so the kind of order isn't decided.", "Through its 10 O, Sr1 shares faces with 4 Sr, 1 La and 4 Mn, edges with 1 La and 4 Mn, and corners with 8 Sr and 2 La. Through its 10 O, Sr2 shares faces with 3 Sr, 2 La and 4 Mn, edges with 1 Sr and 4 Mn, and corners with 6 Sr and 4 La. Through its 10 O, Sr3 shares faces with 5 Sr and 4 Mn, edges with 1 Sr and 4 Mn, and corners with 8 Sr and 2 La. Through its 10 O, La shares faces with 3 Sr, 2 La and 4 Mn, edges with 1 Sr and 4 Mn, and corners with 8 Sr and 2 La. Through its 5 O, each Mn shares faces with 2 to 4 Sr and 0 to 2 La, edges with 2 to 4 Sr and 0 to 2 La, and corners with 5 Mn (Mn–O–Mn 153 to 178°).", "Occupations of the d shells' natural orbitals, out of 1 for each spin, with U = 1.7 eV on Mn: Mn1, majority 1.00 × 2, 0.99, 0.94, 0.62 and minority 0.21, 0.13, 0.10, 0.08 × 2; Mn2, majority 1.00, 0.99 × 2, 0.94, 0.66 and minority 0.20, 0.12, 0.09, 0.07 × 2; Mn3, majority 1.00 × 2, 0.99, 0.94, 0.62 and minority 0.21, 0.13, 0.09, 0.08 × 2; Mn4, majority 1.00, 0.99 × 2, 0.94, 0.65 and minority 0.21, 0.11, 0.09, 0.08, 0.07.", "The electrons with a U may settle in several states, and this is the lowest that a search found in this cell.", "Its Fermi level lies about 1.1 eV above a gap of about 0.3 eV, with 1 electron between them for every 18 atoms.", "The crystal comes out as a metal with its U, which suits insulators: a U favours moments, and an order of charges or orbitals that would open a gap can be missed."]}, "run_times": {"relaxation_and_ground_state": ["The learned potential PET-OMat, first guess at the structure, which DFT may not use (18 atoms): 10 s on 4 vCPUs (Intel Xeon).", "r²SCAN+U single point, 4 runs (18 atoms, spin-polarised): from 21 s (24 k-points, light settings) to 39 s (40 k-points) on 4 vCPUs (AMD EPYC), summing to 1.9 min.", "r²SCAN+U single point, 45 runs (spin-polarised): from 15 s (18 atoms, 126 k-points, light settings) to 82 s (36 atoms, 198 k-points) on 16 vCPUs (AMD EPYC), summing to 21 min.", "r²SCAN+U search for the lowest filling of the orbitals, 2 runs (18 atoms, 12 k-points, spin-polarised, light settings): 21 to 61 s each on 4 vCPUs (AMD EPYC).", "r²SCAN+U relaxation, 5 runs (spin-polarised): from 45 s (18 atoms, 168 k-points, 5 steps) to 3.7 min (36 atoms, 198 k-points, 4 steps) on 16 vCPUs (AMD EPYC), summing to 8.1 min.", "r²SCAN+U single point with band energies (18 atoms, 396 k-points, bands at 271 k-points, spin-polarised): 71 s on 16 vCPUs (AMD EPYC).", "Together these used 8.3 vCPU-hours."]}}